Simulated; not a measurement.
{"formula": "As2Se5", "space_group": "Fdd2", "property": "Pockels effect", "method": {"name": "r²SCAN perturbation theory for χ⁽²⁾, the Raman tensors and the Born charges, and r²SCAN+rVV10 finite displacements for the vibrations at Γ, in a clamped cell at 0 K and at low optical frequency", "program": "The DFT code, with our own scripts for combining those by Veithen, Gonze and Ghosez's formula", "known_error": "In our tests on ten bulk crystals with gaps over 1.5 eV in r²SCAN, a main entry was typically 16% from the measured one and 0.6 to 1.3 times it, but three or four times off against films of AlN and GaN, and other entries were rougher."}, "notes": ["r is in Voigt's notation, with x, y and z along a, b and c. Symmetry gives the entries that aren't listed, and all change sign in the inverted crystal.", "Each largest value is over all polarisations of the light and directions of the field. The field's sense, which isn't given, is the one that makes r positive, and its parts' signs follow that.", "A field E changes the refractive index n by −n³rE/2.", "The remaining notes are on the crystal's structure and ground state.", "The gap in r²SCAN+rVV10 is typically 20 to 30% too narrow, by our tests."], "caution": "The crystal's structure or ground state is in some doubt; see the notes after the results.", "structure": {"cell": {"a": 11.791, "b": 21.686, "c": 6.703}, "sites": [["As", "16b", 0.1293, 0.1135, 0], ["Se", "8a", 0, 0, 0.2806], ["Se", "16b", 0.0682, 0.1075, 0.6579], ["Se", "16b", 0.0903, 0.2555, 0.3228]], "relaxed_in": "r²SCAN+rVV10", "starting_structure": "a calculated one from the Open Quantum Materials Database"}, "values": {"largest_r_pm_per_V": 5.46, "largest_n3r_pm_per_V": 91.1, "largest_n3r_over_the_permittivity_along_the_field_pm_per_V": 11.6, "of_the_largest_r": {"light_polarised": "at θ = 46° from z and φ = 0° from x", "field": "at θ = 70° from z and φ = 0° from x", "electrons_part_pm_per_V": 2.94, "ions_part_pm_per_V": 2.51, "clamped_permittivity_along_the_field": 8.0, "vibrations_that_give_most": [{"frequency_cm-1": 27, "part_pm_per_V": 1.92, "kinetic_energy": "77% on Se and 23% on As"}, {"frequency_cm-1": 39, "part_pm_per_V": 0.64, "kinetic_energy": "81% on Se and 19% on As"}]}, "of_the_largest_n3r_over_the_permittivity": {"light_polarised": "at θ = 50° from z and φ = 0° from x", "field": "at θ = 58° from z and φ = 0° from x", "refractive_index": 2.565, "r_pm_per_V": 5.29, "electrons_part_pm_per_V": 3.05, "ions_part_pm_per_V": 2.24, "clamped_permittivity_along_the_field": 7.72, "vibrations_that_give_most": [{"frequency_cm-1": 27, "part_pm_per_V": 1.71, "kinetic_energy": "77% on Se and 23% on As"}, {"frequency_cm-1": 39, "part_pm_per_V": 0.57, "kinetic_energy": "81% on Se and 19% on As"}]}, "r_pm_per_V": {"r51": 5.14, "r42": -3.71, "r23": -3.23, "r13": 2.14, "r33": 1.5}, "electrons_parts_pm_per_V": {"r51": 2.49, "r42": -3.26, "r23": -3.23, "r13": 2.13, "r33": 1.44}, "ions_parts_pm_per_V": {"r51": 2.65, "r42": -0.46, "r23": 0.0, "r13": 0.01, "r33": 0.06}, "refractive_indices_for_light_polarised": {"along a": 2.651, "along b": 2.465, "along c": 2.455}}, "measured": ["Measured on As2Se5 (amorphous, glass): refractive index 2.653 (at 5000 nm)."], "ground_state": {"method": "r²SCAN+rVV10", "program": "dft", "energy_above_hull_meV_per_atom": 56, "magnetic_order": "none"}, "notes_on_the_results": {"notes": ["The electrons' response keeps r²SCAN's own gap, which is about 1.9 eV on its k-mesh, though a mesh can miss the band edges. The cell is clamped, as above its acoustic resonances, so the part that a piezoelectric strain adds is left out.", "An assumed error of 0.06 eV/Å² in the force constants could change the largest r by about 0.69 pm/V.", "The product n³r is largest for about the same light and field as r.", "An assumed error of 0.06 eV/Å² in the force constants could change the r in the largest n³r over the permittivity by about 0.62 pm/V.", "The remaining notes are on the crystal's structure and ground state.", "Another structure of this formula, one built by analogy with a form of P₂Se₅, in space group P2_1/c, made of separate As₂Se₅ molecules, lies 9 meV per atom below the crystal."]}, "run_times": {"this_property": ["r²SCAN DFPT Raman tensors and χ⁽²⁾ with their ground state (14 atoms, 24 k-points, 72-point k-mesh for the density and further k-points of its own for the field's response): 4.2 min on 16 vCPUs (Intel Xeon).", "r²SCAN+rVV10 finite-difference Γ-point phonons with their ground state (14 atoms, 48 k-points): 2.8 min on 16 vCPUs (AMD EPYC).", "r²SCAN DFPT permittivity and Born charges with their ground state (14 atoms, 48 k-points, further k-points of its own for the field's response): 3.4 min on 4 vCPUs (Intel Xeon).", "Together these used 2.1 vCPU-hours."]}}